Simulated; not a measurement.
{"formula": "WMoSe4", "space_group": "Cmm2", "property": "point defect", "of": {"defect": "interstitial Mo"}, "method": {"name": "r²SCAN+rVV10 supercell at one k-point, searched from several starting structures in PBEsol, corrected for its size, and set against HSE06's band edges", "program": "VASP 6.6.1, with our DFT code for the band edges and the permittivity, our DFT code for the search for higher spins, and pydefect 0.10.1 for the correction", "known_error": "This sort of defect wasn't checked systematically, but donors' levels deeper than 0.1 eV were 0.4 eV from measured ones on average, and anion vacancies' 0.6 eV; formation energies were 0.5 eV off for Schottky and Frenkel pairs, nearly all in halides, and a like calculation of neutral oxygen vacancies was 0.8 eV off."}, "notes": ["Charges from +4 to −4 were calculated, in a supercell of 48 atoms whose images lie 10.1 Å apart. There, at one mean-value k-point, away from Γ, VASP relaxed 28 defect structures with PBEsol, and then, with r²SCAN+rVV10, the best at each charge that the defect held. A relaxation stops, often at its first step in the second functional, once it is predicted to gain under 4 meV more in the first or 8 meV in the second, and that gain is counted. One that runs out of steps may have up to 50 meV left. The size correction (after Kumagai and Oba) uses a static permittivity of 6.2 to 15.4 by axis.", "Where Mo has a partly filled d or f shell, its levels are less sure, since r²SCAN misplaces such a shell."], "caution": "Some of these results are doubtful; see the notes after them.", "structure": {"cell": {"a": 3.311, "b": 13.329, "c": 5.713}, "sites": [["W", "2a", 0, 0, 0], ["Mo", "2b", 0, 0.5, 0.4978], ["Se", "4e", 0, 0.1247, 0.3323], ["Se", "4e", 0, 0.3756, 0.8327]], "relaxed_in": "r²SCAN+rVV10", "starting_structure": "a calculated one from the Open Quantum Materials Database"}, "values": {"host_band_gap_eV": 1.5, "stable_charges": [2, 1, 0, -1], "further_charges_may_be_stable": true, "transition_levels": [{"charges": "+2/+1", "above_valence_band_eV": 0.44, "below_conduction_band_eV": 1.05}, {"charges": "+1/0", "above_valence_band_eV": 1.01, "below_conduction_band_eV": 0.49}, {"charges": "0/-1", "above_valence_band_eV": 1.19, "below_conduction_band_eV": 0.3}], "formation_energy_with_fermi_level_at_valence_band_top_eV": {"+3": 3.77, "+2": 3.41, "+1": 3.86, "0": 4.87, "-1": 6.06, "-2": 7.63, "-3": 9.74}, "formation_energy_with_fermi_level_in_mid_gap_eV": 4.6, "growth_for_these_energies": {"favours_the_defect": "most", "chemical_potentials_from_elements_at_0_K_eV": {"Mo": -0.41}, "in_equilibrium_with": ["the phases into which the crystal would decompose, in its place", "elemental W", "solid MoSe₂ from the Materials Project"]}, "opposite_growth": {"chemical_potentials_from_elements_at_0_K_eV": {"Mo": -2.26}, "in_equilibrium_with": ["the phases into which the crystal would decompose, in its place", "elemental Se", "solid W₂MoSe₆ from our own calculations"], "adds_to_formation_energy_eV": 1.85}, "unpaired_electrons": {"+2": null, "+1": 1, "0": null, "-1": 1}, "capture_of_a_carrier": {"charge_before": 0, "captures": "hole", "zero_phonon_line_eV": 1.01, "relaxation_energy_eV": 0.19, "mean_phonon_energy_meV": null, "huang_rhys_factor": null, "classical_barrier_to_nonradiative_capture_eV": null, "emission_peak_if_radiative_eV": 0.82, "emission_width_at_300_K_eV": 0.24}}, "ground_state": {"method": "r²SCAN+rVV10", "program": "our DFT code", "energy_above_hull_meV_per_atom": 6, "magnetic_order": "none"}, "notes_on_the_results": {"notes": ["Aligned by the mean electrostatic potential, HSE06's valence-band top lies 0.20 eV below r²SCAN+rVV10's, and its conduction-band bottom 0.21 eV above r²SCAN+rVV10's, whose gap is 1.08 eV with the supercell's settings. These values leave out spin–orbit coupling, which narrows the ground state's gap by 0.04 eV. Unless it is said below, a deep level stays put while those edges move, so its depth changes by that edge's shift.", "At a charge of +2, with four unpaired electrons and 75% of the atoms' spin on one Mo, it has 6 Se at 2.44 to 2.91 Å. At a charge of +1, with one unpaired electron and 60% of the atoms' spin on one Mo, it has 6 Se at 2.41 to 2.93 Å. At a charge of 0, it has 4 Se at 2.40 to 2.43 Å. At a charge of −1, with one unpaired electron and 58% of the atoms' spin on two Mo, it has 4 Se at 2.40 Å.", "These energies put the crystal 6 meV per atom above its competing phases of other formulas, which is within the functional's error, so it is taken as level with them, which narrows the chemical potentials' range or fixes them. From its element at 0 K, whatever else that would form, it costs 0.41 eV less.", "Where a closed shell's last filled and first empty orbitals lay close in energy and were at least partly localised, our DFT code relaxed it in r²SCAN+rVV10 both without spin and as a triplet. For the charge of +2, where they lay 0.55 eV apart, the triplet was then relaxed in VASP too, and there it lies 0.12 eV lower than the closed shell, and so takes its place. So the spin at +2 is unsure in r²SCAN+rVV10. The same test on that triplet gave a quintet, which was then relaxed in VASP too, and there it lies 0.04 eV lower than the triplet, and so takes its place. So the spin at +2 is unsure in r²SCAN+rVV10. For the charge of 0, where they lay 0.36 eV apart, the triplet was then relaxed in VASP too, and there it lies 0.01 eV lower than the closed shell. So the spin at 0 is unsure in r²SCAN+rVV10. No state with opposed spins and no net moment was sought.", "At a charge of 0 the defect can capture a hole from the valence-band top, which frees 1.01 eV. The atoms then rearrange, by 31.8 amu^½ Å in mass-weighted distance, and give 0.19 eV to phonons, so the emission peaks at 0.82 eV. An atom moves by 1.5 Å or more, so that distance is too long if a like site lies nearer. By the forces that set off that motion, the phonons' mean energy is 15 meV, and so the Huang–Rhys factor is 13. That makes the band 0.13 eV wide at half its height in the cold, and 0.24 eV at 300 K. The two states' parabolas cross 0.86 eV up, which is the classical barrier to capture without light. Any error in HSE06's gap passes into these energies. One pair of parabolas doesn't describe so long a move, so the phonons' energy, the Huang–Rhys factor and the barrier can't be trusted. In our tests in GaN, this method's emission peaks were 0.15 to 0.9 eV too low.", "This method gives each carrier all of its band edge's move from r²SCAN to HSE06, or none of it, though a carrier may really take a part. Carriers that several atoms near the defect share are given none, which may leave the calculated state too low at a charge of +4 and +3. Carriers in a wide orbital are given all of it, which raises the calculated state by 0.2 eV at a charge of +4, 0.2 eV at −3 and 0.9 eV at −4, and may be too much. So the energy at a charge of −4 turns on that, and isn't settled.", "These numbers aren't settled, and are only for information. With the Fermi level at the valence-band top, the formation energy came out at 12.46 eV at a charge of −4.", "With the Fermi level at the valence-band top, the formation energy is 4.56 eV at a charge of +4. By these runs that charge is never stable, and in a larger cell the defect may not keep it.", "At a charge of −3, where it isn't stable, the last carriers may be the band's own, which only so small a cell holds near the defect. The size correction reaches 2.0 eV, so the energy at a charge of +3 is less sure. The charge 0 is stable by only 0.09 eV, which is within this method's error, so it may not be stable at all. Each charge's spin was chosen in PBEsol, unless a triplet was run as above, and at a k-point that splits degenerate levels, so a higher one may be the true one. Only its likeliest places were calculated, so a lower one may have been missed. Only the nearest neighbours are listed, so longer bonds may be left out.", "The remaining notes are on the crystal's structure and ground state.", "Another structure of this formula, one from the Materials Project in space group P-6m2, lies 5 meV per atom below the crystal.", "At its size, the gap in r²SCAN+rVV10 is typically 20 to 40% too narrow, by our tests, and can be under half the real one."]}, "run_times": {"this_property": ["Our DFT code, r²SCAN single point, 2 runs (6 atoms): 8 s (80 k-points) and 12 s (360 k-points) on 4 vCPUs (AMD EPYC).", "Our DFT code, r²SCAN single point with band energies, 4 runs (6 atoms): from 9 s (80 k-points, bands at 10 k-points) to 15 s (80 k-points, bands at 100 k-points) on 4 vCPUs (AMD EPYC), summing to 47 s.", "Our DFT code, HSE06 single point with band energies (6 atoms, 144 k-points, bands at 4 k-points): 81 s on 16 vCPUs (AMD EPYC).", "Our DFT code, r²SCAN DFPT Γ-point phonons, permittivity and Born charges with their ground state (6 atoms, 144 k-points, further k-points of its own for the field's response): 37 s on 16 vCPUs (AMD EPYC).", "pydefect, finite-size charge corrections, 39 runs: 2 to 4 s each on 4 vCPUs, summing to 94 s.", "Our DFT code, r²SCAN+rVV10 relaxation of a supercell's atoms, to compare its spins, 6 runs (49 atoms, 1 k-point): from 57 s (1 step) to 10 min (spin-polarised, 3 steps) on 4 vCPUs (Intel Xeon), summing to 27 min.", "Its runs, timed or not, include those on the perfect crystal, and any on an element, but not those behind its hull of competing phases."]}}